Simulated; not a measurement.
{"formula": "Y2CoRhZn", "space_group": "Imm2", "property": "altermagnetism and spin splitting", "method": {"name": "r²SCAN", "program": "dft", "known_error": "Its classing of a given order agreed with a second analysis for all 137 antiferromagnets in our tests, so it is as sure as the calculated order and structure."}, "notes": ["The remaining notes are on the crystal's structure and ground state.", "r²SCAN puts the magnetic metals Cr, Fe and Co too low in energy beside many of their compounds, so one that has been made can seem unstable, most of all where that element is among its competing phases.", "r²SCAN can give a metal moments that are too large, or that the real one lacks, and can choose the wrong order."], "structure": {"cell": {"a": 4.2, "b": 8.245, "c": 5.555}, "sites": [["Y", "4d", 0, 0.2916, 0], ["Co", "2a", 0, 0, 0.2704], ["Rh", "2a", 0, 0, 0.7093], ["Zn", "2b", 0, 0.5, 0.5074]], "relaxed_in": "r²SCAN", "starting_structure": "a calculated one from the Open Quantum Materials Database"}, "values": {"is_altermagnet": false, "largest_spin_moment_within_a_sphere_μB": 1.27}, "ground_state": {"method": "r²SCAN", "program": "dft", "energy_above_hull_meV_per_atom": 54, "magnetic_order": "antiferromagnetic"}, "notes_on_the_results": {"notes": ["In the calculated order, spins are opposed in all of the Co–Co pairs at 4.20 Å and in half at 5.40 Å. The real crystal's pattern can be another.", "It isn't an altermagnet, since a translation takes one spin's atoms to the other's, which makes the two spins' bands the same at every k-point. None of the orders that were searched is one."]}}